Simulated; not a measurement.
{"formula": "RbK2BiSe3", "space_group": "P2_13", "property": "band gap", "method": {"name": "HSE06, without phonons or spin–orbit coupling, but for the values that name the coupling", "program": "dft", "known_error": "In our tests on 56 compounds of Tl, Pb or Bi, HSE06 without spin–orbit coupling missed the measured gap by 0.5 eV on average, and was usually too wide."}, "notes": ["HSE06's band edges were sought on its k-mesh, at points where the ground state's bands lie at or near their edges, and where its own levels pointed to a narrower gap. So a place that symmetry doesn't fix is usually taken from those bands, and is only rough.", "The change that spin–orbit coupling makes to the gap is from HSE06 made self-consistent with it.", "HSE06's band edges weren't searched for again with the coupling, so its gap with that may really be narrower.", "In our tests on 16 gaps under 4 eV, HSE06 with the coupling was 0.2 eV narrower than measured on average, and it can be 1 eV narrower in an ionic crystal.", "Coordinates of k are in the reciprocal axes of the conventional cell."], "caution": "The crystal's structure or ground state is in some doubt; see the notes after the results.", "structure": {"cell": {"a": 9.823}, "sites": [["Rb", "4a", 0.0712, 0.0712, 0.0712], ["K", "4a", 0.3144, 0.3144, 0.3144], ["K", "4a", 0.8207, 0.8207, 0.8207], ["Bi", "4a", 0.5348, 0.5348, 0.5348], ["Se", "12b", 0.0021, 0.2253, 0.3935]], "relaxed_in": "r²SCAN+rVV10", "starting_structure": "a calculated one from the Materials Project"}, "values": {"band_gap_eV": 2.99, "gap_type": "direct", "valence_top_at": "near k = (0.34, 0.06, 0.04)", "conduction_bottom_at": "near k = (0.34, 0.06, 0.04)", "least_direct_gap_eV": 2.99, "band_gap_with_spin_orbit_eV": 2.59, "gap_type_with_spin_orbit": "indirect, but nearly direct", "least_direct_gap_with_spin_orbit_eV": 2.61}, "ground_state": {"method": "r²SCAN+rVV10", "program": "dft", "energy_above_hull_meV_per_atom": 0, "band_gap_eV": 2.5, "band_gap_with_spin_orbit_eV": 2.13, "magnetic_order": "none"}, "notes_on_the_results": {"notes": ["The remaining notes are on the crystal's structure and ground state.", "The ground state's band edges weren't searched for again with spin–orbit coupling, so its gap with that may be too wide."]}, "run_times": {"this_property": ["HSE06 single point with band energies (28 atoms, 3×3×3 k-mesh, bands at 6 k-points): 1.9 min on 32 vCPUs (AMD EPYC).", "HSE06 single point with band energies (28 atoms, 4 k-points, bands at 4 k-points): 70 s on 16 vCPUs (AMD EPYC).", "HSE06+SOC single point with band energies (28 atoms, 4 k-points, bands at 4 k-points): 5.3 min on 32 vCPUs (AMD EPYC).", "Together these used 4.1 vCPU-hours."]}}